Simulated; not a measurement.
{"formula": "La3Ni4Ge4", "space_group": "Immm", "property": "pair of antisites", "of": {"defect": "Ge and Ni on each other's sites", "charge": 0}, "method": {"name": "r²SCAN supercell, relaxed in a fixed cell", "program": "dft", "known_error": "It wasn't checked against measurement; in our tests larger cells changed it by up to 0.52 eV, and may change it by more where the two atoms aren't neighbours or leave their sites."}, "notes": ["Two nearby atoms of unlike elements, from among Ge, La and Ni, were exchanged in a supercell of 55 atoms that repeats every 9.4 Å, and all atoms were relaxed in the fixed cell.", "An element's sites are numbered in the order in which the structure lists them."], "values": {"energy_to_exchange_two_nearby_atoms_eV": 0.75}, "structure": {"cell": {"a": 4.232, "b": 4.197, "c": 23.947}, "sites": [["La", "2a", 0, 0, 0], ["La", "4j", 0.5, 0, 0.3489], ["Ni", "4i", 0, 0, 0.2483], ["Ni", "4j", 0.5, 0, 0.0998], ["Ge", "4i", 0, 0, 0.4461], ["Ge", "4j", 0.5, 0, 0.2005]], "relaxed_in": "r²SCAN", "starting_structure": "a calculated one from the Open Quantum Materials Database"}, "ground_state": {"method": "r²SCAN", "program": "dft", "energy_above_hull_meV_per_atom": 0, "magnetic_order": "none"}, "notes_on_the_results": {"notes": ["The cheapest pair that stays exchanged is Ge1–Ni2 (2.37 Å), whose exchange takes 0.75 eV.", "The mean distance to the atoms that were nearest to each site goes from 2.44 to 2.38 Å with Ni on Ge1's site (1 Ni and 2 Ge) and from 2.38 to 2.50 Å with Ge on Ni2's site (1 Ni and 2 Ge, which end at 2.36 to 2.60 Å).", "A learned potential (PET-OMat) gave DFT its first guesses, and found no other low minimum by pushing the atoms around this pair, leaving aside any in which it goes back. Also relaxed: Ge2–Ni2 (2.41 Å), 0.26 eV higher; Ge2–Ni1 (2.41 Å), 1.16 eV higher; Ge2–Ni1 (2.43 Å), 1.19 eV higher; Ge2–La2 (3.21 Å), 2.50 eV higher; La2–Ni1 (5.27 Å) from its first guess, 3.15 eV higher; La2–Ni1 (5.28 Å) from a pushed guess, 3.26 eV higher; La2–Ni1 (5.27 Å) from a pushed guess, 3.36 eV higher; La2–Ni1 (5.28 Å) from its first guess, 3.44 eV higher; Ge1–La1 (3.25 Å), 3.47 eV higher; another Ge1–La1 (3.25 Å), 3.50 eV higher; La2–Ni2 (5.96 Å), 4.01 eV higher; another La2–Ni2 (5.96 Å), 4.01 eV higher. Part of that comparison is only on the relaxation's coarser k-points. La2–Ni1 (3.13 Å), La1–Ni2 (3.19 Å), La2–Ni1 (3.21 Å), La2–Ni2 (3.22 Å) and another La2–Ni2 (3.22 Å) don't count, since on relaxing one of the two atoms goes back to its own site. Further pairs were relaxed only with that potential, which puts Ge1–Ni1 (4.74 Å), Ge1–La2 (3.15 Å), Ge2–La2 (3.55 Å) and 6 more higher, though it can misrank them."]}, "run_times": {"this_property": ["The learned potential PET-OMat, relaxations of a supercell with an antisite pair, 2 runs (55 atoms): 42 s (16 defect positions) and 81 s (9 defect positions) on 16 vCPUs.", "r²SCAN relaxation in a fixed cell, 19 runs (55 atoms, 18 k-points): from 70 s (5 steps) to 6.5 min (20 steps) on 16 vCPUs, summing to 54 min.", "r²SCAN single point, 38 runs: from 28 s (11 atoms, 720 k-points) to 8.2 min (55 atoms, 144 k-points) on 16 vCPUs, summing to 96 min.", "r²SCAN single point (11 atoms, 90 k-points): 16 s on 4 vCPUs (AMD EPYC).", "Together these used 41 vCPU-hours.", "Its runs, timed or not, include those on the perfect crystal."]}}